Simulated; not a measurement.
{"formula": "KNa2SbBr6", "space_group": "R3", "property": "spin–orbit splittings at the band edges", "method": {"name": "r²SCAN with spin–orbit coupling", "program": "dft", "known_error": "In our tests on 11 semiconductors with no atom heavier than tellurium, r²SCAN's split-off energies were typically 5% under the measured ones (in Carrier and Wei, arXiv:cond-mat/0403409), while its gaps are usually too narrow, and its spin splittings have had only one test against measurement (Sakano et al., arXiv:1205.3005)."}, "notes": ["The bands, and so the gap, were made self-consistent with spin–orbit coupling, with no atom moved.", "Coordinates of k are in the reciprocal axes of the conventional cell.", "The remaining notes are on the crystal's structure and ground state.", "The gap of a halide in r²SCAN+rVV10 is typically 25 to 35% too narrow, by our tests.", "With spin–orbit coupling a gap in r²SCAN+rVV10 is usually too narrow, so it needn't be nearer the real one than the gap without."], "structure": {"cell": {"a": 7.455, "c": 20.129}, "sites": [["K", "3a", 0, 0, 0], ["Na", "3a", 0, 0, 0.1941], ["Na", "3a", 0, 0, 0.7127], ["Sb", "3a", 0, 0, 0.5194], ["Br", "9b", 0.01, 0.332, 0.1119], ["Br", "9b", 0.0708, 0.715, 0.273]], "relaxed_in": "r²SCAN+rVV10", "starting_structure": "a calculated one from the Alexandria database"}, "values": {"r²SCAN_gap_without_the_coupling_eV": 3.52, "r²SCAN_gap_with_the_coupling_eV": 3.2, "valence_top_at": "near k = (0.38, −0.29, 0.17)", "conduction_bottom_at": "near k = (0.33, −0.17, 0.25)", "valence_spin_splitting_meV": 57, "conduction_split_off_energy_eV": 0.48, "conduction_spin_splitting_meV": 82}, "ground_state": {"method": "r²SCAN+rVV10", "program": "dft", "energy_above_hull_meV_per_atom": 35, "magnetic_order": "none"}, "notes_on_the_results": {"notes": ["Without the coupling, the conduction edge at the zone-boundary point k = (0, 0, 1.5) has three levels within 253 meV. With it, the second pair of levels there lies 441 meV higher than the first, and the third 606 meV higher. That fits one threefold level which the crystal field has split, with a split-off energy of 475 meV, though the levels' orbitals weren't examined.", "Without the coupling, the valence edge isn't a threefold level that lies clear of the other bands, so it gets no split-off energy.", "Spins at the valence edge: the band's two branches lie 57 meV apart. The edge is a valley away from the k-points at which time reversal makes them meet, so it has no linear coefficient. Of such points the band comes nearest to the edge at the zone-boundary point k = (0.5, 0, 0.5), 49 meV lower, near which its branches part by 2αk, with α of 0.16 eV Å roughly along [3 1 1], 0.13 roughly along [1 3 0], and 0.05 at right angles to both.", "Spins at the conduction edge: the band's two branches lie 82 meV apart. The edge is a valley away from the k-points at which time reversal makes them meet, so it has no linear coefficient. Of such points the band comes nearest to the edge at Γ, 28 meV higher, near which its branches part by 2αk, with α of 0.14 eV Å in every direction."]}, "run_times": {"this_property": ["r²SCAN single point, 2 runs (10 atoms): 9 s (3×3×3 k-mesh) and 27 s (5×5×5 k-mesh) on 4 vCPUs (Intel Xeon).", "r²SCAN single point with band energies, 3 runs (10 atoms, 3×3×3 k-mesh): from 13 s (bands at 52 k-points) to 26 s (bands at 30 k-points) on 4 vCPUs, summing to 64 s.", "r²SCAN+SOC single point with band energies (10 atoms, 3×3×3 k-mesh, with a search for the band edges over many further k-points): 31 s on 16 vCPUs (Intel Xeon).", "Together these used 15 vCPU-minutes."]}}